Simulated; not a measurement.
{"formula": "Fe2CrSi", "space_group": "Fm-3m", "property": "Bader charges", "method": {"name": "r²SCAN, with Bader's analysis of the density", "program": "our DFT code", "known_error": "In our tests on over 100 crystals, our DFT code's and VASP's mean charges of an element differed by 0.01 e in the median, and by about 0.3 e at most, in perchlorates, where our DFT code's match a calculation with all the electrons."}, "notes": ["Sites are numbered by element in the order of the structure's list, and are given only where an element's atoms differ by 0.05 e or more.", "A range is over the atoms of one site, which the magnetic order or its distortion makes unlike.", "A Bader charge is not an oxidation state: in a salt it's usually smaller, and in an alloy it also counts how the atoms share the space.", "Our own script averages the atoms' charges, and gives any maximum of the density on a bond between two like atoms of a non-metal or metalloid to those atoms.", "The remaining notes are on the crystal's structure and ground state.", "r²SCAN puts the magnetic metals Cr, Fe and Co too low in energy beside many of their compounds, so one that has been made can seem unstable, most of all where that element is among its competing phases.", "In an intermetallic compound, boride, carbide or silicide of a transition metal, the gap in r²SCAN can be too wide as well as too narrow.", "r²SCAN can choose the wrong magnetic order, or give one to a crystal that really has none."], "caution": "The crystal's structure or ground state is in some doubt; see the notes after the results.", "values": {"mean_charges_e": {"Fe": -0.38, "Cr": 0.78, "Si": -0.02}, "charges_of_unlike_sites_e": {"Si": {"from": -0.05, "to": 0.01}}, "mean_basin_volumes_Å3": {"Fe": 11.3, "Cr": 9.1, "Si": 11.7}}, "structure": {"cell": {"a": 5.573}, "sites": [["Fe", "8c", 0.25, 0.25, 0.25], ["Cr", "4a", 0, 0, 0], ["Si", "4b", 0.5, 0.5, 0.5]], "relaxed_in": "r²SCAN", "starting_structure": "a calculated one from the Materials Cloud three-dimensional crystals database, as copied in the data set Massive Atomic Diversity"}, "ground_state": {"method": "r²SCAN", "program": "our DFT code", "energy_above_hull_meV_per_atom": 121, "magnetic_order": "antiferromagnetic"}, "notes_on_the_results": {"notes": ["The remaining notes are on the crystal's structure and ground state.", "In its magnetic order, a distortion shifts atoms by up to 0.02 Å, which is averaged out in the structure that is given.", "The search for the ground state also went on from the structure and moments of another calculation of this crystal, which had ended lower than its usual starts, and whose times aren't counted here. That calculation began from its own structure, in space group Fm-3m, which may have been a measured one."]}, "run_times": {"this_property": ["Our DFT code, r²SCAN single point with Bader charges (8 atoms, 500 k-points, spin-polarised): 1.9 min on 4 vCPUs (Intel Xeon)."]}}